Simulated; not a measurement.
{"formula": "LaNiPd", "space_group": "Immm", "property": "Bader charges", "method": {"name": "r²SCAN, with Bader's analysis of the density", "program": "our DFT code", "known_error": "In our tests on over 100 crystals, our DFT code's and VASP's mean charges of an element differed by 0.01 e in the median, and by about 0.3 e at most, in perchlorates, where our DFT code's match a calculation with all the electrons."}, "notes": ["A Bader charge is not an oxidation state: in a salt it's usually smaller, and in an alloy it also counts how the atoms share the space.", "Our own script averages the atoms' charges, and gives any maximum of the density on a bond between two like atoms of a non-metal or metalloid to those atoms.", "Electrons between the atoms, as in an electride, count as an atom's unless the density has a maximum there."], "caution": "The crystal's structure or ground state is in some doubt; see the notes after the results.", "values": {"mean_charges_e": {"La": 1.55, "Ni": -0.56, "Pd": -0.99}, "mean_basin_volumes_Å3": {"La": 21.6, "Ni": 17.8, "Pd": 23.4}}, "structure": {"cell": {"a": 4.222, "b": 7.552, "c": 7.884}, "sites": [["La", "4i", 0, 0, 0.2511], ["Ni", "4g", 0, 0.3499, 0], ["Pd", "4h", 0, 0.322, 0.5]], "relaxed_in": "r²SCAN", "starting_structure": "a calculated one from the Alexandria database"}, "ground_state": {"method": "r²SCAN", "program": "our DFT code", "energy_above_hull_meV_per_atom": 90, "magnetic_order": "antiferromagnetic", "kind_of_order_is_decided_in_this_method": false}, "notes_on_the_results": {"notes": ["The remaining notes are on the crystal's structure and ground state.", "The magnetic order is undecided, since the lowest states are too close to rank with confidence. DFT often gives a metal weak moments that the real one lacks, so this one's may not be real."]}, "run_times": {"this_property": ["Our DFT code, r²SCAN single point with Bader charges (12 atoms, 384 k-points, spin-polarised): 53 s on 16 vCPUs (AMD EPYC)."]}}